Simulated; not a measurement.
{"formula": "PuF3", "space_group": "P6_3/mmc", "property": "infrared spectrum", "method": {"name": "r²SCAN, from the harmonic vibrations at Γ and the Born charges, with those charges from Berry phases, and with the electronic permittivity in HSE06", "program": "dft", "known_error": "In our tests of r²SCAN on 200 measured infrared and Raman lines of 41 crystals, half of the frequencies were within 1.6% and nine in ten within 7%, soft ones worst, but no intensity was compared with a measurement; none of those tests was on a magnet."}, "notes": ["In our tests HSE06's electronic permittivity was 5% below the measured one in MnO, and 7 to 25% below PBEsol+U's in four oxides.", "Only a few kinds of bond are examined in naming a mode's motion, so it may also stretch others.", "The lines are at their harmonic, transverse frequencies. Stability away from Γ wasn't calculated. Intensities are areas, averaged over directions and for a mole of the formula as it's written. A relative one has the largest as 100, and is null where symmetry forbids the line. Brackets give the direction of the field that is absorbed. Only the main shares of the kinetic energy are given.", "The values leave out spin–orbit coupling.", "The remaining notes are on the crystal's structure and ground state.", "A real form can lie above another if it is made at high pressure or temperature. DFT can also misrank two forms, as r²SCAN puts rutile above anatase, and hcp Co above bcc.", "A partly filled 5f shell has several states in r²SCAN, and a calculation can end in one that is up to 0.1 eV per atom above the lowest, with another gap and another ranking of the magnetic orders.", "r²SCAN puts the filled 5f levels of plutonium too high and the empty ones too low, so the real gap may be much wider than r²SCAN's, as it was by 1.5 to 2 eV in our tests of three dioxides.", "With spin–orbit coupling a gap in r²SCAN is usually too narrow, so it needn't be nearer the real one than the gap without.", "r²SCAN can choose the wrong magnetic order, or give one to a crystal that really has none."], "caution": "The crystal's structure or ground state is in some doubt; see the notes after the results.", "values": {"infrared_active_lines": 4, "strongest_line_cm-1": 166, "its_intensity_km_per_mol": 513, "total_intensity_km_per_mol": 1144, "highest_polar_longitudinal_frequency_cm-1": 458, "lines": [{"frequency_cm-1": 61, "symmetry": "E2g", "relative_intensity": null, "raman_active": true, "kinetic_energy": "Pu 96%"}, {"frequency_cm-1": 127, "symmetry": "B1g", "relative_intensity": null, "raman_active": false, "kinetic_energy": "Pu 59%, F 41%"}, {"frequency_cm-1": 137, "symmetry": "E2u", "relative_intensity": null, "raman_active": false, "kinetic_energy": "F 100%"}, {"frequency_cm-1": 148, "symmetry": "A2u (∥ c)", "relative_intensity": 20, "raman_active": false, "kinetic_energy": "F 89%"}, {"frequency_cm-1": 166, "symmetry": "E1u (⊥ c)", "relative_intensity": 100, "raman_active": false, "kinetic_energy": "F 83%, Pu 17%", "motion": "stretches Pu–F"}, {"frequency_cm-1": 205, "symmetry": "B1g", "relative_intensity": null, "raman_active": false, "kinetic_energy": "F 63%, Pu 37%"}, {"frequency_cm-1": 246, "symmetry": "A2u (∥ c)", "relative_intensity": 66, "raman_active": false, "kinetic_energy": "F 92%", "motion": "stretches Pu–F"}, {"frequency_cm-1": 254, "symmetry": "E2g", "relative_intensity": null, "raman_active": true, "kinetic_energy": "F 98%", "motion": "stretches Pu–F"}, {"frequency_cm-1": 263, "symmetry": "E1g", "relative_intensity": null, "raman_active": true, "kinetic_energy": "F 100%"}, {"frequency_cm-1": 274, "symmetry": "B1g", "relative_intensity": null, "raman_active": false, "kinetic_energy": "F 96%", "motion": "stretches Pu–F"}, {"frequency_cm-1": 385, "symmetry": "E1u (⊥ c)", "relative_intensity": 37, "raman_active": false, "kinetic_energy": "F 98%", "motion": "stretches Pu–F"}, {"frequency_cm-1": 389, "symmetry": "E2g", "relative_intensity": null, "raman_active": true, "kinetic_energy": "F 98%", "motion": "stretches Pu–F"}, {"frequency_cm-1": 422, "symmetry": "A1g", "relative_intensity": null, "raman_active": true, "kinetic_energy": "F 100%", "motion": "stretches Pu–F"}, {"frequency_cm-1": 475, "symmetry": "B2u", "relative_intensity": null, "raman_active": false, "kinetic_energy": "F 100%", "motion": "stretches Pu–F"}]}, "structure": {"cell": {"a": 4.103, "c": 7.166}, "sites": [["Pu", "2c", "1/3", "2/3", 0.25], ["F", "2b", 0, 0, 0.25], ["F", "4f", "1/3", "2/3", 0.579]], "relaxed_in": "r²SCAN", "starting_structure": "a calculated one from the Materials Project"}, "ground_state": {"method": "r²SCAN", "program": "dft", "energy_above_hull_meV_per_atom": 15, "magnetic_order": "ferromagnetic", "kind_of_order_is_decided_in_this_method": false}, "notes_on_the_results": {"notes": ["By symmetry, the optical modes are A1g + E1g + 3E2g, seen in Raman spectra alone; 2A2u + 2E1u, seen in infrared spectra alone; and 3B1g + B2u + E2u, seen in neither.", "The Born charges, as means over directions and each element's atoms, are 4.09 for Pu and −1.36 for F. A line's dipole needn't follow from the mean Born charges, since their principal values run from −1.85 to −0.59 for F.", "The remaining notes are on the crystal's structure and ground state.", "The crystal lies 15 meV per atom above another structure of this formula, one built by analogy with a form of NdF₃, in space group P-3c1.", "The ground state's moments on plutonium are the spins alone, without the orbital moments that spin–orbit coupling brings. The real moments on plutonium, and their order, may be quite different, or they may vanish.", "The magnetic order is undecided, since the lowest states are too close to rank with confidence."]}, "run_times": {"this_property": ["r²SCAN finite-difference Γ-point phonons with their ground state (8 atoms, 320 k-points, spin-polarised): 74 s on 16 vCPUs (AMD EPYC).", "r²SCAN single point with Berry-phase polarisation, 3 runs (8 atoms, 486 k-points, spin-polarised): 49 to 83 s each on 4 vCPUs (AMD EPYC), summing to 3.4 min.", "r²SCAN single point with Berry-phase polarisation, 4 runs (8 atoms, 486 k-points, spin-polarised): 51 to 63 s each on 16 vCPUs (AMD EPYC), summing to 3.7 min.", "HSE06 single point (8 atoms, 81 k-points, spin-polarised): 34 s on 16 vCPUs (AMD EPYC).", "HSE06 DFPT permittivity and Born charges with their ground state (8 atoms, 81 k-points, spin-polarised): 4.3 min on 16 vCPUs (AMD EPYC).", "Together these used 2.8 vCPU-hours."]}}